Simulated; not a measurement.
{"formula": "TaNb2Rh", "space_group": "Ama2", "property": "Bader charges", "method": {"name": "r²SCAN, with Bader's analysis of the density", "program": "our DFT code", "known_error": "In our tests on over 100 crystals, our DFT code's and VASP's mean charges of an element differed by 0.01 e in the median, and by about 0.3 e at most, in perchlorates, where our DFT code's match a calculation with all the electrons."}, "notes": ["A Bader charge is not an oxidation state: in a salt it's usually smaller, and in an alloy it also counts how the atoms share the space.", "Our own script averages the atoms' charges, and gives any maximum of the density on a bond between two like atoms of a non-metal or metalloid to those atoms.", "Electrons between the atoms, as in an electride, count as an atom's unless the density has a maximum there.", "The values leave out spin–orbit coupling."], "values": {"mean_charges_e": {"Ta": 0.55, "Nb": 0.63, "Rh": -1.82}, "mean_basin_volumes_Å3": {"Ta": 16.3, "Nb": 15.3, "Rh": 21.2}}, "structure": {"cell": {"a": 5.124, "b": 7.293, "c": 7.291}, "sites": [["Ta", "4b", 0.25, 0.1245, 0], ["Nb", "4a", 0, 0, 0.3745], ["Nb", "4b", 0.25, 0.375, 0.2504], ["Rh", "4b", 0.25, 0.252, 0.6249]], "relaxed_in": "r²SCAN", "starting_structure": "a calculated one from the Open Quantum Materials Database"}, "ground_state": {"method": "r²SCAN", "program": "our DFT code", "energy_above_hull_meV_per_atom": 0, "magnetic_order": "none"}, "run_times": {"this_property": ["Our DFT code, r²SCAN single point with Bader charges (8 atoms, 640 k-points): 57 s on 4 vCPUs (AMD EPYC)."]}}